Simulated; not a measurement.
{"formula": "Ca(OH)F", "space_group": "Pmn2_1", "property": "relaxed structure and formation energy", "method": {"name": "r²SCAN", "program": "dft", "known_error": "On oxides and halides in our tests, it missed measured formation enthalpies by 0.07 eV per atom and volumes by 1% on average. Its competing phases and elements may have used any of our builds. Put on one zero, their energies agreed within 0.13 meV per atom in nine of ten, but about one magnetic run in fifty ended in another state."}, "notes": ["A learned potential took the relaxation's first steps, and DFT finished it. No distortion of lower symmetry was looked for, except any that an order of spins or orbitals brings, so the crystal may be unstable against one.", "The hull is built from a list of measured and predicted phases of these elements, in the same method. Most of those were relaxed by a learned potential and then loosely by DFT, which in a few left the potential's cell as it was.", "The formation energy leaves out zero-point energy, which matters with so much hydrogen.", "The formation energy is relative to fcc Ca, O₂ molecules, H₂ molecules and F₂ molecules.", "Our list of phases has no other structure of this formula, so none was compared.", "The gap in r²SCAN is typically 20 to 30% too narrow, by our tests."], "structure": {"cell": {"a": 3.533, "b": 5.581, "c": 4.924}, "sites": [["Ca", "2a", 0, 0.2456, 0], ["O", "2a", 0, 0.8807, 0.2266], ["H", "2a", 0, 0.7798, 0.0661], ["F", "2a", 0, 0.5969, 0.7489]], "relaxed_in": "r²SCAN", "before_relaxation": {"source": "a calculated one, made by putting other elements into a structure from the Materials Project or the Crystallography Open Database and relaxing it with the learned potential PET-OMat", "space_group": "Pmn2_1", "cell": {"a": 3.581, "b": 5.695, "c": 4.918}, "sites": [["Ca", "2a", 0, 0.2429, 0], ["O", "2a", 0, 0.8808, 0.2269], ["H", "2a", 0, 0.7794, 0.0649], ["F", "2a", 0, 0.5997, 0.7554]]}}, "values": {"formation_energy_eV_per_atom": -2.836, "energy_above_hull_meV_per_atom": 17, "cohesive_energy_eV_per_atom": 4.87, "band_gap_eV": 5.76, "gap_is_direct": true, "least_direct_gap_eV": 5.76, "density_g_per_cm3": 2.6, "volume_Å3_per_atom": 12.14, "magnetic_order": "none", "dimensions_of_bonding": 3, "is_polar": true, "nearest_neighbours_Å": {"O–H": 0.97, "H–F": 1.87, "Ca–F": 2.32}, "neighbours": {"Ca": "3 F at 2.32 Å and 3 O (1 at 2.32 and 2 at 2.33 Å) [CaF₃O₃ octahedron, angles 81 to 99°]", "O": "1 H at 0.97 Å and 3 Ca (1 at 2.32 and 2 at 2.33 Å)", "H": "1 O at 0.97 Å, facing 1 F at 1.87 Å (O–H···F 178°)", "F": "1 H at 1.87 Å (bonded to another atom) and 3 Ca at 2.32 Å"}, "shortest_distances_of_other_pairs_Å": {"Ca–Ca": 3.53}, "lowest_mixture_of_other_formulas": [{"formula": "Ca(OH)2", "space_group": "P-3m1", "share_of_atoms": 0.625, "formation_energy_eV_per_atom": -2.018, "structure_is_from": "the Materials Project"}, {"formula": "CaF2", "space_group": "Fm-3m", "share_of_atoms": 0.375, "formation_energy_eV_per_atom": -4.245, "structure_is_from": "the Materials Project"}], "energy_above_that_mixture_meV_per_atom": 17}, "notes_on_the_results": {"notes": ["Through its 3 O and 3 F, Ca shares edges with 2 Ca, and corners with 8 Ca (Ca–O/F–Ca 123 to 127°).", "No moments survive from a start with parallel spins.", "The band gap is direct, at Γ."]}, "run_times": {"relaxation_and_ground_state": ["r²SCAN single point, 2 runs (8 atoms): 16 s (90 k-points, spin-polarised) and 18 s (400 k-points) on 4 vCPUs (Intel Xeon).", "r²SCAN relaxation (8 atoms, 90 k-points, 6 steps): 17 s on 4 vCPUs (Intel Xeon).", "r²SCAN single point with band energies, 2 runs (8 atoms, 90 k-points): 9 s (bands at 4 k-points) and 18 s (bands at 135 k-points) on 4 vCPUs (Intel Xeon).", "Together these used 5.2 vCPU-minutes."]}}